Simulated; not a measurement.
{"formula": "Y2HfPt4Ga3", "space_group": "P-4m2", "property": "relaxed structure and formation energy", "method": {"name": "r²SCAN", "program": "dft", "known_error": "On alloys and other crystals with few anions or none in our tests, it missed measured formation enthalpies by 0.05 eV per atom and volumes by 1.5% on average. Its competing phases and elements may have used any of our builds. Put on one zero, their energies agreed within 0.13 meV per atom in nine of ten, but about one magnetic run in fifty ended in another state."}, "notes": ["A learned potential took the relaxation's first steps, and DFT finished it. No distortion of lower symmetry was looked for, except any that an order of spins or orbitals brings, so the crystal may be unstable against one.", "The values with spin–orbit coupling rest on a further run, with no atom moved. All the others leave it out.", "The hull is built from a list of measured and predicted phases of these elements, in the same method. Most of those were relaxed by a learned potential and then loosely by DFT, which in a few left the potential's cell as it was.", "In our tests the cohesive energies of 22 transition metals missed by 0.4 eV per atom on average, and a compound carries its elements' errors in proportion.", "The states at the Fermi level are averaged over about 0.1 eV.", "A label such as Pt1 counts that element's sites, in the structure's order.", "The formation energy is relative to hcp Y (ferromagnetic in r²SCAN, unlike the real metal; the moments lower that metal by about 40 meV per Y atom), hcp Hf, fcc Pt and α-Ga.", "Our list of phases has no other structure of this formula, so none was compared."], "values": {"formation_energy_eV_per_atom": -1.059, "energy_above_hull_meV_per_atom": 93, "cohesive_energy_eV_per_atom": 5.64, "band_gap_eV": 0.0, "states_at_fermi_level_per_eV_per_atom": 0.63, "unenhanced_sommerfeld_coefficient_mJ_per_K2_per_mol_of_atoms": 1.48, "density_g_per_cm3": 11.79, "volume_Å3_per_atom": 18.95, "magnetic_order": "none", "formation_energy_with_spin_orbit_eV_per_atom": -1.05, "band_gap_with_spin_orbit_eV": 0.0, "states_at_fermi_level_with_spin_orbit_per_eV_per_atom": 0.58, "dimensions_of_bonding": 3, "is_polar": false, "nearest_neighbours_Å": {"Pt–Ga": 2.47, "Hf–Pt": 2.67, "Y–Ga": 3.12}, "neighbours": {"Y": "6 Ga (4 at 3.12 and 2 at 3.64 Å), 8 Pt (4 at 3.17 and 4 at 3.35 Å) and 2 Hf at 3.64 Å", "Hf": "4 Pt at 2.67 Å, 4 Ga at 2.89 Å and 4 Y at 3.64 Å", "Pt1 and Pt2": "4 Ga at 2.53 Å, 4 Pt at 2.89 Å and 4 Y at 3.35 Å [distorted cuboctahedron]", "Pt3": "3 Ga (1 at 2.47 and 2 at 2.67 Å), 2 Hf at 2.67 Å and 4 Y at 3.17 Å", "Ga1": "4 Pt at 2.67 Å, 4 Hf at 2.89 Å and 4 Y at 3.64 Å", "Ga2": "5 Pt (1 at 2.47 and 4 at 2.53 Å) and 4 Y at 3.12 Å"}, "lowest_mixture_of_other_formulas": [{"formula": "YPtGa", "space_group": "Pnma", "share_of_atoms": 0.6, "formation_energy_eV_per_atom": -1.203, "structure_is_from": "the Materials Project"}, {"formula": "Pt2HfGa", "space_group": "P6_3/mmc", "share_of_atoms": 0.4, "formation_energy_eV_per_atom": -1.076, "structure_is_from": "Alexandria"}], "energy_above_that_mixture_meV_per_atom": 93}, "structure": {"cell": {"a": 4.093, "c": 11.314}, "sites": [["Y", "2g", 0, 0.5, 0.2656], ["Hf", "1a", 0, 0, 0], ["Pt", "1c", 0.5, 0.5, 0.5], ["Pt", "1d", 0, 0, 0.5], ["Pt", "2g", 0, 0.5, 0.849], ["Ga", "1b", 0.5, 0.5, 0], ["Ga", "2g", 0, 0.5, 0.631]], "relaxed_in": "r²SCAN", "before_relaxation": {"source": "a calculated one from the Alexandria database", "space_group": "P-4m2", "cell": {"a": 4.118, "c": 11.402}, "sites": [["Y", "2g", 0, 0.5, 0.2662], ["Hf", "1a", 0, 0, 0], ["Pt", "1c", 0.5, 0.5, 0.5], ["Pt", "1d", 0, 0, 0.5], ["Pt", "2g", 0, 0.5, 0.8498], ["Ga", "1b", 0.5, 0.5, 0], ["Ga", "2g", 0, 0.5, 0.6319]]}}, "notes_on_the_results": {"notes": ["No lower state came from starting with parallel spins."]}, "run_times": {"relaxation_and_ground_state": ["The learned potential PET-MAD, first guess at the structure, which DFT may not use (10 atoms): 12 s on 4 vCPUs (Intel Xeon).", "r²SCAN single point, 5 runs (10 atoms): from 15 s (196 k-points, light settings) to 38 s (196 k-points, spin-polarised, light settings) on 4 vCPUs, summing to 2.2 min.", "r²SCAN relaxation (10 atoms, 196 k-points, 6 steps): 61 s on 4 vCPUs (Intel Xeon).", "r²SCAN single point with band energies (10 atoms, 256 k-points, bands at 115 k-points): 11 s on 16 vCPUs (AMD EPYC).", "r²SCAN single point with density of states (10 atoms, 147 k-points, 1,176-point k-mesh for the density of states): 32 s on 4 vCPUs (Intel Xeon).", "r²SCAN+SOC single point with density of states (10 atoms, 147 k-points, 1,176-point k-mesh for the density of states): 27 s on 16 vCPUs (AMD EPYC).", "Together these used 26 vCPU-minutes."]}}